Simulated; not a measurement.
{"formula": "CeU4O10", "space_group": "R-3m", "property": "a calculation that gave no result", "of": {"calculation": "relaxation and ground state"}, "method": {"name": "r²SCAN+U (U = 1 eV on Ce and 1 eV on uranium)", "program": "dft"}, "structure": {"left_out_as_possibly_compressed": true, "relaxed_in": null, "starting_structure": "a calculated one from the Alexandria database"}, "notes_on_the_results": {"notes": ["It was stopped before it finished."]}, "run_times": {"relaxation_and_ground_state": ["The learned potential PET-OMat, first guess at the structure, which DFT may not use (15 atoms): 10 s on 4 vCPUs (Intel Xeon).", "r²SCAN+U single point, 5 runs (15 atoms, spin-polarised): from 85 s to 17 min (both of those: 64 k-points) on 4 vCPUs (Intel Xeon), summing to 43 min.", "r²SCAN+U single point, 23 runs: from 49 s (15 atoms, 96 k-points, spin-polarised, light settings) to 39 min (30 atoms, 48 k-points, spin-polarised, light settings) on 16 vCPUs, summing to 2.7 h.", "r²SCAN+U single point (60 atoms, 32 k-points, spin-polarised, light settings): 2.6 h on 32 vCPUs (Intel Xeon).", "r²SCAN+U search for the lowest filling of the orbitals, 2 runs (15 atoms, spin-polarised, light settings): 6.3 min (15 k-points) and 9.9 min (16 k-points) on 4 vCPUs (Intel Xeon).", "r²SCAN+U relaxation, 3 runs (15 atoms, 200 k-points, spin-polarised): from 19 min (12 steps) to 21 min (13 steps) on 16 vCPUs (AMD EPYC), summing to 61 min.", "r²SCAN+U relaxation, 6 runs (spin-polarised): from 51 min (30 atoms, 100 k-points, 12 steps) to 2.6 h (30 atoms, 100 k-points, 13 steps) on 32 vCPUs (Intel Xeon), summing to 11 h.", "r²SCAN+U single point, with its SCF unconverged, 2 runs (15 atoms): 7.3 min (48 k-points, spin-polarised) and 28 min (96 k-points, light settings) on 4 vCPUs (Intel Xeon).", "r²SCAN+U single point, with its SCF unconverged, 3 runs (spin-polarised): from 41 min (30 atoms, 384 k-points) to 81 min (60 atoms, 192 k-points) on 32 vCPUs, summing to 2.7 h.", "r²SCAN+U relaxation, with its SCF unconverged, 8 runs (spin-polarised): from 12 min (30 atoms, 100 k-points) to 66 min (30 atoms, 384 k-points, 5 steps) on 16 vCPUs, summing to 4.4 h.", "r²SCAN+U relaxation, with its SCF unconverged, 3 runs (spin-polarised): from 24 min to 57 min (both of those: 60 atoms, 56 k-points) on 32 vCPUs (Intel Xeon), summing to 1.8 h.", "r²SCAN+U relaxation, out of memory (60 atoms, 56 k-points, spin-polarised): 6 s on 32 vCPUs (AMD EPYC).", "r²SCAN+U relaxation, unfinished (30 atoms, 96 k-points, spin-polarised): 5.0 h on 32 vCPUs (Intel Xeon).", "r²SCAN+U single point, out of memory, 2 runs (spin-polarised): 6 s (30 atoms, 384 k-points) and 7 s (60 atoms, 192 k-points) on 32 vCPUs (Intel Xeon).", "Together these used 883 vCPU-hours."]}}